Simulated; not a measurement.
{"formula": "Cd2Ge7O16", "space_group": "P-4b2", "property": "band gap", "method": {"name": "HSE06, without phonons or spin–orbit coupling, but for the values that name the coupling", "program": "dft", "known_error": "In our tests on crystals other than halides to which it gave 4 to 6 eV, HSE06 missed 14 measured band gaps by 0.4 eV on average, nearly always too narrow, and 28 edges of absorption by as much, either way."}, "notes": ["HSE06's band edges were sought on its k-mesh, at points where the ground state's bands lie at or near their edges, and where its own levels pointed to a narrower gap. So a place that symmetry doesn't fix is usually taken from those bands, and is only rough.", "Coordinates of k are in the reciprocal axes of the conventional cell."], "values": {"band_gap_eV": 4.3, "gap_type": "indirect", "valence_top_at": "near k = (0.5, 0.5, 0.31)", "conduction_bottom_at": "Γ", "least_direct_gap_eV": 4.36, "least_direct_gap_at": "Γ", "band_gap_with_spin_orbit_eV": 4.3}, "structure": {"cell": {"a": 11.297, "c": 4.648}, "sites": [["Cd", "4g", 0.1636, 0.6636, 0], ["Ge", "2d", 0, 0.5, 0.5], ["Ge", "4g", 0.3648, 0.8648, 0], ["Ge", "8i", 0.0692, 0.1855, 0.4903], ["O", "8i", 0.0007, 0.3818, 0.2513], ["O", "8i", 0.03, 0.2805, 0.7729], ["O", "8i", 0.0649, 0.8611, 0.3337], ["O", "8i", 0.1735, 0.2322, 0.2295]], "relaxed_in": "r²SCAN", "starting_structure": "a calculated one from the Materials Project"}, "ground_state": {"method": "r²SCAN", "program": "dft", "energy_above_hull_meV_per_atom": 12, "band_gap_eV": 3.12, "magnetic_order": "none"}, "notes_on_the_results": {"notes": ["Spin–orbit coupling doesn't change the gap in r²SCAN on this structure, and so is taken not to change HSE06's."]}, "run_times": {"this_property": ["HSE06 single point with band energies (50 atoms, 8 k-points, bands at 3 k-points): 81 s on 16 vCPUs (AMD EPYC).", "r²SCAN+SOC single point with band energies (50 atoms, 16 k-points, with a search for the band edges over many further k-points): 5.2 min on 16 vCPUs (AMD EPYC).", "Together these used 1.7 vCPU-hours.", "Of these, the runs added for a study of the band edges with spin–orbit coupling (methods run: r²SCAN+SOC) used 82 vCPU-minutes.", "A calculation may also rest on runs that weren't added for it."]}}